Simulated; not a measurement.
{"fragment": "CoH(PF3)4", "formula": "CoP4HF12", "covered_by": "CH3*, 6 in the cell, or 4.0 a nm²", "face": "CoSi₂(111)", "about": "Part of a network of reactions for the thermal atomic layer deposition of CoSi2 on itself. The slab was cut from the crystal at rev-vdW-DF2's lattice (a = 5.349 Å), and is 10.7 Å thick, with its lowest 50% of atoms held and Si outermost. In rev-vdW-DF2 it had the lowest surface energy of 18 endings of 9 low-index faces that aren't polar, each in its smallest cell, at chemical potentials midway between those of the film's equilibria with its two neighbouring solids. In rev-vdW-DF2's tests of this slab with Cl, CO and an adatom, a finer k-mesh than the energies' moved an energy of adsorption by up to 0.02 eV (1.6%), a wider cell (where the site was the same) by 0.01 eV (1.2%), and more held layers by 0.09 eV (7.5%), where the percentages are of those energies' mean size.", "method": "Plane-wave PAW DFT in our DFT code. rev-vdW-DF2 made the structures and vibrations, from starts that learned potentials proposed, and r²SCAN+rVV10, optB88-vdW and RPBE are single points on those structures. optB88-vdW is close kin to rev-vdW-DF2, so their agreement shows little. RPBE has no dispersion, so it binds large fragments too weakly, to the slab and to each other. A star marks what is adsorbed. Energies are electronic, with no zero-point energy unless they say so. PET-MAD ran with D3 dispersion. The slab is Co48Si96, with its lowest 72 atoms held, in a cell of 1.49 nm² by 32.5 Å, with a dipole correction. Its k-mesh is 2×2 shifted for structures and 3×3 shifted for energies, which are extrapolated from a Gaussian smearing of 0.2 eV. Each energy had a search for lower electronic states. rev-vdW-DF2's also tested for a magnet, and the other methods have spin only where it found one. In a bond or a structure the slab's atoms are marked (s) and the layer's (l), and z is from the slab's highest atom under the layer alone. Atoms count as bonded within 1.22 times the sum of their covalent radii plus 0.1 Å, and hollows of different stacking aren't told apart. Wavenumbers are with the slab held still, so by the reduced mass the stretch of a bond to one of its atoms is too low, by up to about half where that atom is much the lighter. The layer is held still too, so the stretch of a heavy atom's bond to one of its light atoms can be several times too low. The layer's copies are spectators, and whatever the equation names is added to them. Every structure has that same count, which stay whole on the slab but are arranged anew, and its energy is taken against the layer alone, as its own search arranged it, which needn't be the lowest way. What is added can squeeze the spectators into the rest of a small cell, which can cost more than on a wide face at this coverage. Only a metal atom that is added, bare or in a complex, may bond to spectators, and not if one of its ligands is their like. Any other bond to one counts as another species, and so as another step. Whether such a layer would form, or last at a process's temperature, isn't tested here.", "the_layer_alone_in_rev-vdW-DF2": {"copies_by_their_bonds": {"C to 1 Si": 6}}, "known_errors": ["Against 9 binding energies of H, O and small molecules on Ru, Rh and Ir, derived from measurements, the mean absolute error was 0.33 eV (29% of the mean size) in rev-vdW-DF2, 0.49 (43%) in r²SCAN+rVV10, 0.33 (29%) in optB88-vdW and 0.29 (25%) in RPBE. In rev-vdW-DF2, all of them were too strong. RPBE's error is mostly that of NH₃ and two alkanes, which it binds too weakly or not at all. In rev-vdW-DF2, 7 differences between them of over 0.2 eV (0.61 on average) were 25% off, and 100% had the right sign. So rev-vdW-DF2 missed our pass mark (0.2 eV and 25%, with differences under 50% off and 85% right in sign). Trends between faces are barely tested. No measured case had a halogen, a precursor or a large ligand, or was on Mo or a compound.", "In all 26 whole reactions that were checked against tabulated enthalpies (of metal halides, carbonyls and RuO₄), all four methods put the way from the gaseous precursor to the film too far uphill, by a mean 1.6 to 1.9 eV a molecule (47% to 57% of the mean size). Their spread doesn't show this error, and how it's shared among the steps is unknown.", "That check is of clean faces. Among spectators only two values were checked, water's binding among O on Ru and CO's barrier to burning among O on Rh (with 0.44 of a layer, against the measured 0.5), and the mean absolute error was 0.18 eV (20% of the mean size) in rev-vdW-DF2, 0.33 (37%) in r²SCAN+rVV10, 0.18 (21%) in optB88-vdW and 0.27 (30%) in RPBE. These are too few for a pass.", "A lower arrangement may exist. A fragment that is no step's reactant has seldom had such a start.", "Of 161 random states and tops on covered faces, a search twice as long from another seed found one lower by over 0.1 eV for 29 (18%), by 1.12 eV at most, and only a higher one for 25. It found one for 1 of the 2 that had none.", "In 14 random cases with no spin in the narrower cells, VASP's r²SCAN+rVV10 gave the saddles' heights over their two ends within 0.008 eV of this program's on average (1.0% of their mean size), and 0.04 eV at worst."], "search": "The learned potential PET-MAD relaxed 56 starts, and then 32 changes to the lowest. The starts brought the free molecule down onto the layer or into a hole in it, or took its poses from the clean face, so a lower form may lie behind a barrier. Another learned potential relaxed the lowest again. DFT relaxed 4 of the proposed structures.", "reaction": "CoH(PF3)4(g) → CoH(PF3)4*", "its_energy_eV": {"covered": {"rev-vdW-DF2": -0.48, "r²SCAN+rVV10": -0.44, "optB88-vdW": -0.83, "RPBE": 0.7, "range": "1.53 eV, 250% of their mean size (0.39 eV without RPBE)", "signs": "differ, but only by RPBE's"}, "clean": {"rev-vdW-DF2": -0.55, "r²SCAN+rVV10": -0.61, "optB88-vdW": -0.75, "RPBE": 0.27}}, "rise_from_the_clean_face_eV": {"rev-vdW-DF2": 0.07, "r²SCAN+rVV10": 0.17, "optB88-vdW": -0.09, "RPBE": 0.44, "range": "0.53 eV, 275% of their mean size (0.26 eV without RPBE)", "signs": "differ"}, "in_rev-vdW-DF2": {"bonded": "it lies clear of the slab", "bonded_on_the_clean_face": "no bond to the slab", "bonds_to_the_slab_Å": "none, and the nearest contact is 3.44 Å", "own_bonds_Å": {"Co1–P3": 2.06, "F2–P3": 1.58, "P3–F4": 1.58, "P3–F5": 1.58, "Co1–P7": 2.06, "F6–P7": 1.58, "P7–F8": 1.58, "P7–F9": 1.58, "Co1–P11": 2.06, "F10–P11": 1.58, "P11–F12": 1.58, "P11–F13": 1.58, "Co1–P15": 2.08, "F14–P15": 1.57, "P15–F16": 1.57, "P15–F17": 1.57, "Co1–H18": 1.51}, "bader_charge_e": -0.16, "bader_charges_e": {"Co1": 0.0, "F2": -0.81, "P3": 2.38, "F4": -0.81, "F5": -0.79, "F6": -0.81, "P7": 2.38, "F8": -0.79, "F9": -0.81, "F10": -0.81, "P11": 2.38, "F12": -0.81, "F13": -0.79, "F14": -0.79, "P15": 2.4, "F16": -0.79, "F17": -0.79}, "work_function_eV": {"the_layer_alone": 4.39, "with_it": 4.48}, "wavenumbers_cm-1": "17 18 24 26 27 29 32 33 34 39 50 50 71 71 76 176 181 181 205 213 213 216 223 224 329 330 333 343 348 348 358 358 388 388 399 490 490 504 508 644 647 796 796 808 813 813 813 827 827 849 855 856 896 1875", "to_the_nearest_spectators_Å": ["F6–H(l) 2.64", "F12–H(l) 2.65", "F9–H(l) 2.65"], "structure_Å": "Co1 0.00 0.00 4.31; F2 -2.37 -1.72 3.15; P3 -1.02 -1.76 3.97; F4 -0.32 -2.91 3.15; F5 -1.54 -2.65 5.18; F6 -2.37 1.74 3.17; P7 -1.01 1.77 3.98; F8 -1.51 2.65 5.19; F9 -0.31 2.92 3.16; F10 2.68 1.18 3.15; P11 2.03 0.00 3.97; F12 2.68 -1.19 3.16; F13 3.06 0.00 5.18; F14 0.68 -1.20 7.15; P15 0.00 -0.01 6.39; F16 -1.37 -0.01 7.16; F17 0.69 1.18 7.16; H18 0.00 0.00 2.81; H(l) -4.78 1.13 2.29; H(l) 3.36 -3.60 2.29; H(l) 1.45 4.71 2.28"}, "run_times": ["a search for a fragment's layers with the learned potential PET-MAD (224 atoms): 6,232 s on 16 vCPUs (AMD EPYC).", "anneals by molecular dynamics, and relaxations with a learned potential, and not DFT (168 atoms): 100 s on one shared H100.", "relaxations with a learned potential, and not DFT, 2 runs (168 to 186 atoms): 1 to 3 s each on one shared H100.", "rev-vdW-DF2 relaxation of a slab in our DFT code, 9 runs (168 to 186 atoms): 196 to 1,147 s each on 16 vCPUs (AMD EPYC, Intel Xeon).", "rev-vdW-DF2 single point on a slab in our DFT code, with a search for lower electronic states, 3 runs (168 atoms): 81 to 915 s each on 16 vCPUs (AMD EPYC, Intel Xeon).", "a search for a fragment's poses with the learned potential PET-MAD (162 atoms): 2,260 s on 16 vCPUs (Intel Xeon).", "a search for a fragment's poses among spectators with the learned potential PET-MAD (186 atoms): 1,836 s on 16 vCPUs (Intel Xeon).", "r²SCAN+rVV10 single point on a slab in our DFT code, with a search for lower electronic states, 2 runs (168 to 186 atoms): 334 to 415 s each on 16 vCPUs (AMD EPYC).", "optB88-vdW single point on a slab in our DFT code, with a search for lower electronic states, 2 runs (168 to 186 atoms): 110 to 186 s each on 16 vCPUs (AMD EPYC).", "RPBE single point on a slab in our DFT code, with a search for lower electronic states, 2 runs (168 to 186 atoms): 176 to 299 s each on 16 vCPUs (Intel Xeon).", "a run of our DFT code that needed more memory (186 atoms): 252 s on 16 vCPUs (AMD EPYC).", "rev-vdW-DF2 single point on a slab in our DFT code, with a search for lower electronic states (186 atoms): 578 s on 32 vCPUs (Intel Xeon).", "rev-vdW-DF2 force constants of an adsorbate by finite differences in our DFT code, 3 runs (186 atoms): 1,123 to 3,036 s each on 16 vCPUs (AMD EPYC, Intel Xeon)."]}